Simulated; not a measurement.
{"formula": "Ag3IrI2F6", "space_group": "C2/m", "property": "altermagnetism and spin splitting", "method": {"name": "r²SCAN", "program": "dft", "known_error": "Its classing of a given order agreed with a second analysis for all 137 antiferromagnets in our tests, so it is as sure as the calculated order and structure."}, "notes": ["These values belong to the calculated collinear order, which may well not be the real one, and another order would have others.", "The values leave out spin–orbit coupling.", "The remaining notes are on the crystal's structure and ground state.", "Without a U, r²SCAN can turn an insulating oxide or halide with moments into a metal.", "The magnetic orders were compared without spin–orbit coupling, which is strong on Ir, and can change which is lowest.", "r²SCAN can give a metal moments that are too large, or that the real one lacks, and can choose the wrong order."], "structure": {"cell": {"a": 13.728, "b": 7.015, "c": 4.962, "beta": 89.86}, "sites": [["Ag", "2a", 0, 0, 0], ["Ag", "4f", 0.25, 0.25, 0.5], ["Ir", "2d", 0, 0.5, 0.5], ["I", "4i", 0.1916, 0, 0.1204], ["F", "4i", 0.3885, 0, 0.7212], ["F", "8j", 0.0633, 0.3016, 0.7028]], "relaxed_in": "r²SCAN", "starting_structure": "a calculated one from the Alexandria database"}, "values": {"is_altermagnet": false, "largest_spin_moment_within_a_sphere_μB": 0.75}, "ground_state": {"method": "r²SCAN", "program": "dft", "energy_above_hull_meV_per_atom": 0, "magnetic_order": "antiferromagnetic"}, "notes_on_the_results": {"notes": ["In the calculated order, spins are parallel out to 7.01 Å, and opposed in all of the Ir–Ir pairs at 7.71 Å and in none at 8.59 Å. The real crystal's pattern can be another.", "It isn't an altermagnet, since a translation takes one spin's atoms to the other's, which makes the two spins' bands the same at every k-point. None of the orders that were searched is one.", "The remaining notes are on the crystal's structure and ground state.", "Spin–orbit coupling takes the ground state's density of states at the Fermi level from 0.14 to 0.26 per eV per atom."]}}